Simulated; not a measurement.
{"fragment": "Ni(PF3)4", "formula": "NiP4F12", "face": "NiSi(010)", "about": "Part of a network of reactions for the thermal atomic layer deposition of NiSi on itself. The slab was cut from the crystal at rev-vdW-DF2's lattice (a = 5.156, b = 3.364, c = 5.600 Å), and is 6.7 Å thick, with its lowest 40% of atoms held and Ni and Si outermost. In rev-vdW-DF2 its surface energy is 16% above that of the lowest face that was tried, (111), at chemical potentials midway between those of the film's equilibria with its two neighbouring solids. In rev-vdW-DF2's tests of this slab with Cl, CO and an adatom, a finer k-mesh than the energies' moved an energy of adsorption by up to 0.01 eV (0.9%), a wider cell (where the site was the same) by 0.05 eV (3.9%), and more held layers by 0.03 eV (2.3%), where the percentages are of those energies' mean size. Large adsorbates in the wide cell also shift the top atoms sideways, by up to 0.5 Å, which those tests don't cover. ", "method": "Plane-wave PAW DFT. rev-vdW-DF2 made the structures and vibrations, from starts that learned potentials proposed, and r²SCAN+rVV10, optB88-vdW and RPBE are single points on those structures. optB88-vdW is close kin to rev-vdW-DF2, so their agreement shows little, and RPBE has no dispersion, so it binds large fragments too weakly. A star marks what is adsorbed. Each fragment is alone in its cell on a clean face, where a film that grows is crowded and rough. Energies are electronic, with no zero-point energy unless they say so. The slab is Ni60Si60, with its lowest 48 atoms held, in a cell of 1.73 nm² by 27.5 Å, with a dipole correction. Its k-mesh is 2×2 shifted for structures and 3×3 shifted for energies, which are extrapolated from a Gaussian smearing of 0.2 eV. Each energy had a search for lower electronic states. rev-vdW-DF2's also tested for a magnet, and the other methods have spin only where it found one. Free molecules and solids were relaxed in rev-vdW-DF2 too, in cells and meshes of their own, and each method has one cutoff for them and the slab. Atoms count as bonded within 1.22 times the sum of their covalent radii plus 0.1 Å, and hollows of different stacking aren't told apart. Wavenumbers are with the slab held still, so by the reduced mass the stretch of a bond to one of its atoms is too low, by up to about half where that atom is much the lighter.", "search": "The learned potential PET-MAD relaxed 112 starts, which were made by bringing the free molecule down onto the face, so a form that lies behind a barrier isn't among them. It then tried 96 changes to the lowest. Another learned potential relaxed 144 more starts. DFT relaxed 4 of the proposed structures. Its metal stayed off the slab. ", "known_errors": ["Against 9 binding energies of H, O and small molecules on Ru, Rh and Ir, derived from measurements, the mean absolute error was 0.33 eV (29% of the mean size) in rev-vdW-DF2, 0.49 (43%) in r²SCAN+rVV10, 0.33 (29%) in optB88-vdW and 0.29 (25%) in RPBE. In rev-vdW-DF2, all of them were too strong. RPBE's error is mostly that of NH₃ and two alkanes, which it binds too weakly or not at all. In rev-vdW-DF2, 7 differences between them of over 0.2 eV (0.61 on average) were 25% off, and 100% had the right sign. So rev-vdW-DF2 missed our pass mark (0.2 eV and 25%, with differences under 50% off and 85% right in sign). Trends between faces are barely tested. No measured case had a halogen, a precursor or a large ligand, or was on Mo or a compound.", "In all 26 whole reactions that were checked against tabulated enthalpies (of metal halides, carbonyls and RuO₄), all four methods put the way from the gaseous precursor to the film too far uphill, by a mean 1.6 to 1.9 eV a molecule (47% to 57% of the mean size). Their spread doesn't show this error, and how it's shared among the steps is unknown.", "A random 75 early fragments were searched again, about three times as hard and from another seed. In rev-vdW-DF2 that found a state over 0.1 eV lower (3% of a mean formation energy) in 6 of them, by at most 0.8 eV. The larger ones among them had had about 50 to 65 starts on PET-MAD, where later ones have 112."], "adsorption_energy_eV": {"reaction": "Ni(PF3)4(g) → Ni(PF3)4*", "rev-vdW-DF2": -0.46, "r²SCAN+rVV10": -0.56, "signs": "agree"}, "formation_energy_eV": {"reaction": "Ni(solid) + 12 HF(g) + 4 PH3(g) → Ni(PF3)4* + 12 H2(g)", "rev-vdW-DF2": -7.97, "r²SCAN+rVV10": -8.79, "optB88-vdW": -8.63, "signs": "agree"}, "desorption": {"about": "Whole, by detailed balance with an ideal gas, assuming that every collision sticks with no barrier, on 15 sites a nm². It may react sooner. The adsorbate's atoms vibrate harmonically on a rigid slab, with imaginary modes and those under 50 cm⁻¹ raised to that, which understates the entropy of what is loosely bound.", "°C": [200, 300, 400], "rev-vdW-DF2_zero_point_change_on_adsorbing_eV": 0.01, "free_energy_of_adsorption_at_10_Pa_eV": {"rev-vdW-DF2": [0.86, 1.12, 1.37], "r²SCAN+rVV10": [0.75, 1.01, 1.27], "optB88-vdW": [0.74, 1.0, 1.26]}, "log10_rate_constant_per_s": {"rev-vdW-DF2": [12.7, 13.4, 13.8], "r²SCAN+rVV10": [11.6, 12.5, 13.0], "optB88-vdW": [11.5, 12.4, 13.0], "range": [1.2, 1.0, 0.8]}, "unbound_at_this_structure_or_too_weakly_bound_for_a_rate_in": ["RPBE"]}, "in_rev-vdW-DF2": {"bonded": "no bond to the slab", "bonds_to_the_slab_Å": "none, and the nearest contact is 3.34 Å", "own_bonds_Å": {"Ni1–P3": 2.1, "F2–P3": 1.58, "P3–F4": 1.58, "P3–F5": 1.58, "Ni1–P7": 2.1, "F6–P7": 1.58, "P7–F8": 1.58, "P7–F9": 1.58, "Ni1–P11": 2.1, "F10–P11": 1.58, "P11–F12": 1.58, "P11–F13": 1.58, "Ni1–P15": 2.1, "F14–P15": 1.58, "P15–F16": 1.58, "P15–F17": 1.58}, "bader_charge_e": -0.12, "bader_charges_e": {"Ni1": -0.01, "F2": -0.79, "P3": 2.39, "F4": -0.79, "F5": -0.79, "F6": -0.8, "P7": 2.37, "F8": -0.79, "F9": -0.8, "F10": -0.81, "P11": 2.36, "F12": -0.79, "F13": -0.81, "F14": -0.8, "P15": 2.36, "F16": -0.81, "F17": -0.79}, "work_function_eV": {"clean": 5.02, "with_it": 4.83}, "largest_move_of_a_slab_atom_Å": 0.44, "wavenumbers_cm-1": "4i 9 15 18 22 24 25 28 35 39 50 50 60 60 61 153 153 155 188 201 204 204 204 204 313 315 316 335 335 341 353 353 357 361 362 479 481 485 496 787 795 805 810 816 817 824 836 842 843 844 894", "structure_Å": "Ni1 0.00 0.00 4.55; F2 1.55 -0.66 7.26; P3 0.19 -0.13 6.64; F4 -0.80 -1.05 7.45; F5 0.05 1.18 7.51; F6 -2.95 -0.17 3.34; P7 -1.92 0.73 4.13; F8 -2.86 1.11 5.35; F9 -2.10 2.07 3.31; F10 1.49 -2.23 2.82; P11 0.26 -1.92 3.77; F12 0.48 -3.12 4.78; F13 -0.87 -2.59 2.89; F14 1.06 2.70 3.22; P15 1.47 1.32 3.85; F16 2.49 0.85 2.73; F17 2.54 1.86 4.89"}, "doubts": ["Some of these results are doubtful; see the notes after them."], "notes_on_the_results": {"doubts": ["It moves distant atoms of the slab by up to 0.44 Å, so its energy may include a change of the face itself."]}, "run_times": ["a search for a fragment's poses with the learned potential PET-MAD (137 atoms): 2,439 s on 16 vCPUs (Intel Xeon).", "relaxations with a learned potential, and not DFT (137 atoms): 44 s on one shared H100.", "rev-vdW-DF2 relaxation of a slab, 5 runs (120 to 137 atoms): 128 to 1,095 s each on 16 vCPUs (AMD EPYC, Intel Xeon).", "rev-vdW-DF2 single point on a slab, with a search for lower electronic states, 3 runs (120 to 137 atoms): 47 to 2,034 s each on 16 vCPUs (AMD EPYC, Intel Xeon).", "r²SCAN+rVV10 single point on a slab, with a search for lower electronic states, 2 runs (120 to 137 atoms): 432 to 1,125 s each on 16 vCPUs (AMD EPYC, Intel Xeon).", "optB88-vdW single point on a slab, with a search for lower electronic states, 2 runs (120 to 137 atoms): 124 to 201 s each on 16 vCPUs (AMD EPYC, Intel Xeon).", "RPBE single point on a slab, with a search for lower electronic states, 2 runs (120 to 137 atoms): 61 to 307 s each on 16 vCPUs (AMD EPYC, Intel Xeon).", "rev-vdW-DF2 force constants of an adsorbate by finite differences in the DFT code, 3 runs (137 atoms): 1,270 to 2,229 s each on 16 vCPUs (AMD EPYC, Intel Xeon)."]}